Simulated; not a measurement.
{"formula": "Cs3Pu4Br12", "space_group": "Immm", "property": "relaxed structure and formation energy", "method": {"name": "r²SCAN+rVV10", "program": "dft", "known_error": "On compounds of Pa to Cm in our tests, with or without rVV10, it missed over 50 measured formation enthalpies by 0.07 to 0.08 eV per atom and 147 volumes by 2.2% on average."}, "notes": ["A learned potential took the relaxation's first steps, and DFT finished it. No distortion of lower symmetry was looked for, except any that an order of spins or orbitals brings, so the crystal may be unstable against one.", "The values with spin–orbit coupling rest on a further run, with no atom moved and the spins started along c. All the others leave it out. With Pa to Cm we haven't tested the coupling's effect on the formation energy against measurement, and it can differ much between functionals and between programs.", "The hull is built from a list of measured and predicted phases of these elements, in the same method. Most of those were relaxed by a learned potential and then loosely by DFT, which in a few left the potential's cell as it was.", "In our tests the cohesive energies of Th to Cm missed by up to 1 eV per atom.", "The density takes Pu's mass number as 244.", "The states at the Fermi level are averaged over about 0.1 eV.", "A label such as Cs1 counts that element's sites, in the structure's order.", "The formation energy is relative to bcc Cs, distorted δ-Pu (not its usual form, antiferromagnetic in r²SCAN+rVV10, unlike the real metal) and solid Br₂.", "Our list of phases has no other structure of this formula, so none was compared.", "The moments on plutonium are the spins alone, without the orbital moment, which opposes the spin and is usually as large or larger. The real moments on plutonium, and their order, may be quite different, and in many such metals they vanish. With five 5f electrons plutonium's real moment is about 1 μB at most, and with six it is zero, so a larger spin here doesn't mean a larger real moment.", "Plutonium has no stable isotope, so this crystal is radioactive.", "DFT can miss strong correlation in the 5f bands of plutonium, so the real states at the Fermi level may be quite different.", "Without a U, r²SCAN+rVV10 can turn an insulating oxide or halide with moments into a metal.", "r²SCAN+rVV10 can give a metal moments that are too large, or that the real one lacks, and can choose the wrong order."], "caution": "Some of these results are doubtful; see the notes after them.", "structure": {"cell": {"a": 11.372, "b": 11.434, "c": 11.74}, "sites": [["Cs", "2a", 0, 0, 0], ["Cs", "2b", 0, 0.5, 0.5], ["Cs", "2c", 0.5, 0.5, 0], ["Pu", "8k", 0.25, 0.25, 0.25], ["Br", "8l", 0, 0.1836, 0.2525], ["Br", "8m", 0.3079, 0, 0.2743], ["Br", "8n", 0.2631, 0.2167, 0]], "relaxed_in": "r²SCAN+rVV10", "before_relaxation": {"source": "a calculated one from the Alexandria database", "space_group": "Im-3", "cell": {"a": 11.726}, "sites": [["Cs", "6b", 0, 0.5, 0.5], ["Pu", "8c", 0.25, 0.25, 0.25], ["Br", "24g", 0, 0.2336, 0.2788]]}}, "values": {"formation_energy_eV_per_atom": -1.924, "energy_above_hull_meV_per_atom": 26, "cohesive_energy_eV_per_atom": 3.76, "band_gap_eV": 0.0, "states_at_fermi_level_per_eV_per_atom": 0.61, "unenhanced_sommerfeld_coefficient_mJ_per_K2_per_mol_of_atoms": 1.44, "density_g_per_cm3": 5.08, "volume_Å3_per_atom": 40.17, "magnetic_order": "ferromagnetic", "kind_of_order_is_decided_in_this_method": true, "net_moment_μB_per_formula_unit": 23.0, "formation_energy_with_spin_orbit_eV_per_atom": -1.862, "band_gap_with_spin_orbit_eV": 0.0, "states_at_fermi_level_with_spin_orbit_per_eV_per_atom": 0.76, "dimensions_of_bonding": 3, "is_polar": false, "nearest_neighbours_Å": {"Pu–Br": 2.94, "Cs–Br": 3.59}, "neighbours": {"Cs1 and Cs2": "8 Br at 3.63 to 3.89 Å [more Br from 4.64 Å]", "Cs3": "12 Br (4 at 3.59, 4 at 4.21 and 4 at 4.39 Å)", "Pu": "6 Br (2 at 2.94, 2 at 2.95 and 2 at 2.96 Å) [PuBr₆ octahedron]", "Br1": "2 Pu at 2.94 Å (150° apart) and 2 Cs at 3.59 and 3.63 Å", "Br2": "2 Pu at 2.95 Å (152° apart) and 2 Cs at 3.89 and 4.39 Å", "Br3": "2 Pu at 2.96 Å (164° apart) and 3 Cs (1 at 3.66, 1 at 3.88 and 1 at 4.21 Å)"}, "lowest_mixture_of_other_formulas": [{"formula": "Cs4Pu6Br19", "space_group": "I23", "share_of_atoms": 0.916, "formation_energy_eV_per_atom": -1.986, "structure_is_from": "Alexandria"}, {"formula": "CsBr", "space_group": "Pm-3m", "share_of_atoms": 0.063, "formation_energy_eV_per_atom": -2.06, "structure_is_from": "the Materials Project"}, {"formula": "Pu", "share_of_atoms": 0.021}], "energy_above_that_mixture_meV_per_atom": 26}, "notes_on_the_results": {"notes": ["The crystal's relaxation moved far from the starting structure.", "The crystal's relaxation began in space group Im-3 with 19 atoms in the primitive cell, and didn't keep that symmetry.", "Through its 6 Br, Pu shares corners with 6 Pu (Pu–Br–Pu 150 to 164°). That count leaves out Cs.", "A partly filled 5f shell has several states in r²SCAN, and a calculation can end in one that is up to 0.1 eV per atom above the lowest, with another gap and another ranking of the magnetic orders. In our tests, r²SCAN's volumes for metals with moments on plutonium ran from 6% too small to 10% too large. An order of the 5f electrons can distort a crystal far more here than it really does: in our tests it strained a cubic one by 3.5%. In our tests, r²SCAN put plutonium's dihalides, Pu₂Cl₅ and Pu₂Br₅ 50 to 150 meV per atom below mixtures of the metal and the trihalide. That is doubtful, since a study of the phase diagram of Pu and PuCl₃ found no lower chloride (Los Alamos report LADC-5728).", "The starting structure's symmetry leaves electrons in a partly filled degenerate level, so strains that split it were tried too, and led to this state.", "Spin–orbit coupling, which the search of orders leaves out, splits an f shell's levels by itself, so the real crystal may gain nothing by distorting."]}, "run_times": {"relaxation_and_ground_state": ["The learned potential PET-OMat, first guess at the structure, which DFT may not use (19 atoms): 11 s on 4 vCPUs (AMD EPYC).", "r²SCAN+rVV10 single point, 2 runs (19 atoms, 3×3×3 k-mesh, spin-polarised): 2.2 min (light settings) and 3.8 min on 4 vCPUs (Intel Xeon).", "r²SCAN+rVV10 single point, 18 runs (spin-polarised): from 25 s (19 atoms, 3×3×3 k-mesh, light settings) to 6.8 min (38 atoms, 54 k-points) on 16 vCPUs, summing to 27 min.", "r²SCAN+rVV10 relaxation, 6 runs (spin-polarised): from 3.0 min (19 atoms, 108 k-points, 2 steps) to 33 min (19 atoms, 72 k-points, 21 steps) on 16 vCPUs (Intel Xeon), summing to 70 min.", "r²SCAN+rVV10 single point with band energies, 2 runs (19 atoms, 108 k-points, spin-polarised): 3.1 min (bands at 8 k-points) and 6.1 min (bands at 51 k-points) on 16 vCPUs (Intel Xeon).", "r²SCAN+rVV10 single point with density of states (19 atoms, 3×3×3 k-mesh, 6×6×6 k-mesh for the density of states, spin-polarised): 2.0 min on 16 vCPUs (Intel Xeon).", "r²SCAN+rVV10+SOC single point with density of states (19 atoms, 3×3×3 k-mesh, 6×6×6 k-mesh for the density of states): 32 min on 16 vCPUs (Intel Xeon).", "Together these used 38 vCPU-hours."]}}